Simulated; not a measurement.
{"step": "TiNI2* → TiI2* + N*", "face": "TiN(100)", "about": "Part of a network of reactions for the thermal atomic layer deposition of TiN on itself. The slab was cut from the crystal at rev-vdW-DF2's lattice (a = 4.230 Å), and is 6.4 Å thick, with its lowest 50% of atoms held and N and Ti outermost. In rev-vdW-DF2 it had the lowest surface energy of 6 endings with the film's own formula, of 6 low-index faces that aren't polar, each in its smallest cell. In rev-vdW-DF2's tests of this slab with Cl, CO and an adatom, a finer k-mesh than the energies' moved an energy of adsorption by up to 0.03 eV (1.4%), a wider cell (where the site was the same) by 0.010 eV (0.5%), and more held layers by 0.12 eV (6.2%), where the percentages are of those energies' mean size. Its low work function can bring the program's warning of density in the vacuum, but 7.5 Å more vacuum moved the energies of NH₃, NH₂ and Br by under 0.001 eV (0.1% of their binding). Vibrations are taken on a rigid slab, so by the reduced mass the stretch of a bond to one of its N, other than H's, can be a quarter or more too low.", "method": "Plane-wave PAW DFT in our DFT code. rev-vdW-DF2 made the structures and vibrations, from starts that learned potentials proposed, and r²SCAN+rVV10, optB88-vdW and RPBE are single points on those structures. optB88-vdW is close kin to rev-vdW-DF2, so their agreement shows little, and RPBE has no dispersion, so it binds large fragments too weakly. A star marks what is adsorbed. Each fragment is alone in its cell on a clean face, where a film that grows is crowded and rough. Energies are electronic, with no zero-point energy unless they say so. The slab is Ti48N48, with its lowest 48 atoms held, in a cell of 1.07 nm² by 22.5 Å, with a dipole correction. Its k-mesh is 2×2 shifted for structures and 3×3 for energies, which are extrapolated from a Gaussian smearing of 0.2 eV. Each energy had a search for lower electronic states. rev-vdW-DF2's also tested for a magnet, and the other methods have spin only where it found one. Wavenumbers are with the slab held still, so by the reduced mass the stretch of a bond to one of its atoms is too low, by up to about half where that atom is much the lighter. Reactants and products are each at their lowest found, and apart, from runs that aren't among those timed here. Atoms count as bonded within 1.22 times the sum of their covalent radii plus 0.1 Å, and hollows of different stacking aren't told apart.", "search": "The learned potential PET-MAD began 18 scans and 40 guesses with the bonds half made, and refined the lowest, which it also tried at 24 other places. Another learned potential climbed from 32 copies of the lowest tops. DFT tried 3 of the lowest paths, and a lower one may exist. Moves between sites and conformers are taken to be faster than the step. One calculator jumped between all these structures, which is the likely cause of any warning on its trajectory's energy.", "known_errors": ["Against 15 barriers of small molecules on Ru, Rh, Ir and NiAl, derived from measurements (three are those of functionals that match molecular beams, one of them RPBE), the mean absolute error was 0.41 eV (46% of the mean size) in rev-vdW-DF2, 0.50 (55%) in r²SCAN+rVV10, 0.35 (39%) in optB88-vdW and 0.16 (18%) in RPBE. On average rev-vdW-DF2 put the 7 from the gas 0.56 eV (77%) too low, the 5 splittings on the surface 0.29 eV (31%) too low and the 3 recombinations 0.28 eV (22%) too high. In rev-vdW-DF2, 29 differences between them of over 0.2 eV (0.87 on average) were 58% off, and 86% had the right sign. So rev-vdW-DF2 missed our pass mark (0.2 eV and 25%, with differences under 50% off and 85% right in sign). RPBE met it. Trends between faces are barely tested. No measured case had a halogen, a precursor or a large ligand, or was on Mo or a silicide.", "In all 26 whole reactions that were checked against tabulated enthalpies (of metal halides, carbonyls and RuO₄), all four methods put the way from the gaseous precursor to the film too far uphill, by a mean 1.6 to 1.9 eV a molecule (47% to 57% of the mean size). Their spread doesn't show this error, and how it's shared among the steps is unknown.", "A random 162 steps were searched again on PET-MAD alone, about three times as hard and from another seed. In rev-vdW-DF2 its top was over 0.1 eV lower (about 14% of a typical barrier) in 24, and that much higher in 11. Only 10 of the lower ones were converged saddles that lead to the products, and those were at most 0.5 eV lower.", "As a test of the program alone, VASP made r²SCAN+rVV10 single points on the same structures for 1099 steps of smaller fragments without spin. Its barriers differed from our DFT code's by a mean 0.004 eV (0.6% of their mean size), and by at most 0.03."], "outcome": "The top is a saddle that was converged on DFT's forces, with a negative curvature along its mode. DFT relaxations from its two sides gave the structures before and after it. Those could stop at 0.05 eV/Å, so either may be a shelf and no true minimum.", "top_above_the_reactants_eV": {"rev-vdW-DF2": 3.45, "r²SCAN+rVV10": 3.64, "optB88-vdW": 3.54, "RPBE": 3.51, "range": "0.19 eV, 5% of their mean size (0.19 eV without RPBE)"}, "reaction_energy_eV": {"rev-vdW-DF2": 2.82, "r²SCAN+rVV10": 3.0, "optB88-vdW": 2.91, "RPBE": 2.94, "range": "0.18 eV, 6% of their mean size (0.18 eV without RPBE)", "signs": "agree"}, "rates": {"about": "By transition-state theory, at kT/h over the highest in free energy of the top and the two sides, with no tunnelling, diffusion or count of equivalent paths. Where two fragments meet, a constant is per site, and is to be multiplied by both coverages. The adsorbate's atoms vibrate harmonically on a rigid slab, with imaginary modes and those under 50 cm⁻¹ raised to that, which understates the entropy of what is loosely bound.", "°C": [200, 300, 400], "forward": {"rev-vdW-DF2_zero_point_change_to_the_top_eV": -0.03, "rev-vdW-DF2_prefactor_over_the_top_at_300_°C_per_s": "5.1e+12", "log10_rate_constant_per_s": {"rev-vdW-DF2": [-23.7, -17.4, -12.9], "r²SCAN+rVV10": [-25.7, -19.0, -14.3], "optB88-vdW": [-24.7, -18.2, -13.6], "RPBE": [-24.3, -17.8, -13.3], "range": [2.0, 1.6, 1.4], "range_without_RPBE": [2.0, 1.6, 1.4]}}, "backward": {"rev-vdW-DF2_zero_point_change_to_the_top_eV": -0.02, "rev-vdW-DF2_prefactor_over_the_top_at_300_°C_per_s": "3.0e+12", "log10_rate_constant_per_s": {"rev-vdW-DF2": [5.9, 7.1, 7.9], "r²SCAN+rVV10": [5.9, 7.0, 7.9], "optB88-vdW": [5.8, 7.0, 7.8], "RPBE": [6.6, 7.7, 8.4], "range": [0.8, 0.7, 0.6], "range_without_RPBE": [0.1, 0.1, 0.1]}}}, "in_rev-vdW-DF2": {"apart": {"TiNI2*": "Ti to 1 N and 4 Ti; I to 1 Ti (×2); N to 1 Ti", "TiI2*": "Ti to 1 N and 4 Ti; I to 1 Ti (×2)", "N*": "N to 1 N and 2 Ti"}, "along_the_path": {"before": {"eV_against_the_top_on_the_structures_mesh": -1.82, "parting_Ti1–N4_Å": 1.88, "bonded": "Ti to 1 N and 4 Ti; I to 1 Ti (×2); N to 1 N and 2 Ti"}, "top": {"eV_against_the_top_on_the_structures_mesh": 0.0, "parting_Ti1–N4_Å": 2.73, "bonded": "Ti to 1 N and 3 Ti; I to 1 Ti (×2); N to 1 N and 2 Ti"}, "after": {"eV_against_the_top_on_the_structures_mesh": -0.44, "parting_Ti1–N4_Å": 4.01, "bonded": "Ti to 1 N and 4 Ti; I to 1 Ti (×2); N to 1 N and 2 Ti"}}, "at_the_top": {"bonds_to_the_slab_Å": {"Ti1–N(s)": [2.0], "Ti1–Ti(s)": [2.44, 2.96, 3.23], "I2–Ti(s)": [3.05], "I3–Ti(s)": [3.04], "N4–N(s)": [1.42], "N4–Ti(s)": [2.06, 2.06]}, "own_bonds_Å": {"Ti1–I2": 2.69, "Ti1–I3": 2.69}, "bader_charge_e": -0.62, "bader_charges_e": {"Ti1": 1.36, "I2": -0.58, "I3": -0.58, "N4": -0.82}, "work_function_eV": {"clean": 3.17, "with_it": 4.09}, "d_band_centre_of_the_bonded_atoms_when_clean_eV": 0.79, "moment_of_the_cell_μB": 0.36, "largest_move_of_a_slab_atom_Å": 0.23, "wavenumbers_cm-1": "29i 26 31 52 67 71 135 251 282 367 390 617", "structure_Å": "Ti1 0.00 0.00 1.89; I2 1.32 -2.08 2.96; I3 0.29 2.45 2.98; N4 -2.49 -0.88 1.22; Ti(s) 0.46 2.54 -0.06; Ti(s) -1.28 0.01 -0.19; Ti(s) 1.36 -1.75 -0.08; N(s) 0.83 0.38 0.10; Ti(s) -2.80 -2.50 -0.02; N(s) -3.33 -0.35 0.20"}}, "run_times": ["a search for a fragment's poses with the learned potential PET-MAD (100 atoms): 353 s on 16 vCPUs (AMD EPYC).", "a search for a step's saddles with the learned potential PET-MAD (100 atoms): 1,305 s on 16 vCPUs (Intel Xeon).", "rev-vdW-DF2 search for a saddle and its ends in our DFT code, with the learned potential PET-MAD choosing the steps, 2 runs (100 atoms): 620 to 1,741 s each on 16 vCPUs (AMD EPYC).", "rev-vdW-DF2 relaxation of a slab in our DFT code (96 atoms): 72 s on 16 vCPUs (Intel Xeon).", "rev-vdW-DF2 single point on a slab in our DFT code, with a search for lower electronic states, 3 runs (96 to 100 atoms): 50 to 846 s each on 16 vCPUs (AMD EPYC, Intel Xeon).", "r²SCAN+rVV10 single point on a slab in our DFT code, with a search for lower electronic states, 2 runs (96 to 100 atoms): 131 to 530 s each on 16 vCPUs (AMD EPYC).", "optB88-vdW single point on a slab in our DFT code, with a search for lower electronic states, 2 runs (96 to 100 atoms): 105 to 1,608 s each on 16 vCPUs (Intel Xeon).", "RPBE single point on a slab in our DFT code, with a search for lower electronic states, 2 runs (96 to 100 atoms): 47 to 310 s each on 16 vCPUs (AMD EPYC, Intel Xeon).", "searches for saddles and their ends with a learned potential, and not DFT (100 atoms): 22 s on one shared H100.", "rev-vdW-DF2 force constants of an adsorbate by finite differences in our DFT code (100 atoms): 864 s on 16 vCPUs (Intel Xeon)."]}